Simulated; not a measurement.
{"step": "Co(CO)(NO)* → Co(NO)* + CO*", "face": "CoSi₂(111)", "about": "Part of a network of reactions for the thermal atomic layer deposition of CoSi2 on itself. The slab was cut from the crystal at rev-vdW-DF2's lattice (a = 5.349 Å), and is 10.7 Å thick, with its lowest 50% of atoms held and Si outermost. In rev-vdW-DF2 it had the lowest surface energy of 18 endings of 9 low-index faces that aren't polar, each in its smallest cell, at chemical potentials midway between those of the film's equilibria with its two neighbouring solids. In rev-vdW-DF2's tests of this slab with Cl, CO and an adatom, a finer k-mesh than the energies' moved an energy of adsorption by up to 0.02 eV (1.6%), a wider cell (where the site was the same) by 0.01 eV (1.2%), and more held layers by 0.09 eV (7.5%), where the percentages are of those energies' mean size.", "method": "Plane-wave PAW DFT in our DFT code. rev-vdW-DF2 made the structures and vibrations, from starts that learned potentials proposed, and r²SCAN+rVV10, optB88-vdW and RPBE are single points on those structures. optB88-vdW is close kin to rev-vdW-DF2, so their agreement shows little, and RPBE has no dispersion, so it binds large fragments too weakly. A star marks what is adsorbed. Each fragment is alone in its cell on a clean face, where a film that grows is crowded and rough. Energies are electronic, with no zero-point energy unless they say so. The slab is Co36Si72, with its lowest 54 atoms held, in a cell of 1.12 nm² by 27.5 Å, with a dipole correction. Its k-mesh is 2×2 shifted for structures and 3×3 shifted for energies, which are extrapolated from a Gaussian smearing of 0.2 eV. Each energy had a search for lower electronic states. rev-vdW-DF2's also tested for a magnet, and the other methods have spin only where it found one. Wavenumbers are with the slab held still, so by the reduced mass the stretch of a bond to one of its atoms is too low, by up to about half where that atom is much the lighter. Reactants and products are each at their lowest found, and apart, from runs that aren't among those timed here. Atoms count as bonded within 1.22 times the sum of their covalent radii plus 0.1 Å, and hollows of different stacking aren't told apart.", "search": "The learned potential PET-MAD began 18 scans and 40 guesses with the bonds half made, and refined the lowest, which it also tried at 24 other places. Another learned potential climbed from 32 copies of the lowest tops. A second search began from a low pose of Co(CO)(NO)* that DFT had relaxed, and DFT also tried pulling that apart. DFT tried 2 of the lowest paths, and a lower one may exist. Moves between sites and conformers are taken to be faster than the step. One calculator jumped between all these structures, which is the likely cause of any warning on its trajectory's energy.", "known_errors": ["Against 15 barriers of small molecules on Ru, Rh, Ir and NiAl, derived from measurements (three are those of functionals that match molecular beams, one of them RPBE), the mean absolute error was 0.41 eV (46% of the mean size) in rev-vdW-DF2, 0.50 (55%) in r²SCAN+rVV10, 0.35 (39%) in optB88-vdW and 0.16 (18%) in RPBE. On average rev-vdW-DF2 put the 7 from the gas 0.56 eV (77%) too low, the 5 splittings on the surface 0.29 eV (31%) too low and the 3 recombinations 0.28 eV (22%) too high. In rev-vdW-DF2, 29 differences between them of over 0.2 eV (0.87 on average) were 58% off, and 86% had the right sign. So rev-vdW-DF2 missed our pass mark (0.2 eV and 25%, with differences under 50% off and 85% right in sign). RPBE met it. Trends between faces are barely tested. No measured case had a halogen, a precursor or a large ligand, or was on Mo or a silicide.", "In all 26 whole reactions that were checked against tabulated enthalpies (of metal halides, carbonyls and RuO₄), all four methods put the way from the gaseous precursor to the film too far uphill, by a mean 1.6 to 1.9 eV a molecule (47% to 57% of the mean size). Their spread doesn't show this error, and how it's shared among the steps is unknown.", "A random 162 steps were searched again on PET-MAD alone, about three times as hard and from another seed. In rev-vdW-DF2 its top was over 0.1 eV lower (about 14% of a typical barrier) in 24, and that much higher in 11. Only 10 of the lower ones were converged saddles that lead to the products, and those were at most 0.5 eV lower.", "As a test of the program alone, VASP made r²SCAN+rVV10 single points on the same structures for 1099 steps of smaller fragments without spin. Its barriers differed from our DFT code's by a mean 0.004 eV (0.6% of their mean size), and by at most 0.03."], "outcome": "On the lowest proposed path DFT found no saddle, and its start relaxed straight to the products. The top is no stationary point: DFT relaxed it with its reacting coordinates held where PET-MAD's path was highest, and with springs on any other bond within the adsorbate that was about to part.", "top_above_the_reactants_eV": {"rev-vdW-DF2": 0.73, "r²SCAN+rVV10": 0.73, "optB88-vdW": 0.81, "RPBE": 0.39, "range": "0.42 eV, 63% of their mean size (0.08 eV without RPBE)"}, "reaction_energy_eV": {"rev-vdW-DF2": -0.69, "r²SCAN+rVV10": -0.79, "optB88-vdW": -0.56, "RPBE": -1.08, "range": "0.52 eV, 67% of their mean size (0.23 eV without RPBE)", "signs": "agree"}, "rates": {"about": "By transition-state theory, at kT/h over the highest in free energy of the top and the two sides, with no tunnelling, diffusion or count of equivalent paths. Where two fragments meet, a constant is per site, and is to be multiplied by both coverages. The adsorbate's atoms vibrate harmonically on a rigid slab, with imaginary modes and those under 50 cm⁻¹ raised to that, which understates the entropy of what is loosely bound.", "°C": [200, 300, 400], "forward": {"rev-vdW-DF2_zero_point_change_to_the_top_eV": -0.01, "rev-vdW-DF2_prefactor_over_the_top_at_300_°C_per_s": "6.2e+13", "log10_rate_constant_per_s": {"rev-vdW-DF2": [6.1, 7.5, 8.5], "r²SCAN+rVV10": [6.1, 7.5, 8.5], "optB88-vdW": [5.2, 6.7, 7.8], "RPBE": [9.7, 10.5, 11.0], "range": [4.5, 3.8, 3.2], "range_without_RPBE": [0.9, 0.8, 0.7]}}, "backward": {"rev-vdW-DF2_zero_point_change_to_the_top_eV": -0.03, "rev-vdW-DF2_prefactor_over_the_top_at_300_°C_per_s": "6.7e+12", "log10_rate_constant_per_s": {"rev-vdW-DF2": [-2.0, 0.6, 2.5], "r²SCAN+rVV10": [-3.0, -0.2, 1.7], "optB88-vdW": [-1.6, 1.0, 2.8], "RPBE": [-2.5, 0.2, 2.1], "range": [1.4, 1.2, 1.1], "range_without_RPBE": [1.4, 1.2, 1.1]}}}, "in_rev-vdW-DF2": {"apart": {"Co(CO)(NO)*": "Co to 3 Co and 4 Si; N to 1 Co and 1 Si; O to 1 Si", "Co(NO)*": "Co to 3 Co and 4 Si", "CO*": "C to 1 Co"}, "along_the_path": {"top": {"eV_against_the_top_on_the_structures_mesh": 0.0, "parting_Co1–C2_Å": 2.36, "bonded": "Co to 3 Co and 4 Si; C to 1 Si"}, "after": {"eV_against_the_top_on_the_structures_mesh": -0.95, "parting_Co1–C2_Å": 2.79, "bonded": "Co to 3 Co and 4 Si; C to 1 Co and 1 Si"}}, "at_the_top": {"bonds_to_the_slab_Å": {"Co1–Si(s)": [2.33, 2.34, 2.44, 2.56], "Co1–Co(s)": [2.62, 2.7, 2.72], "C2–Si(s)": [1.85]}, "own_bonds_Å": {"Co1–C2": 2.36, "C2–O3": 1.17, "Co1–N4": 1.64, "N4–O5": 1.16}, "bader_charge_e": -0.68, "bader_charges_e": {"Co1": 0.21, "C2": 0.42, "O3": -1.06, "N4": 0.11, "O5": -0.36}, "work_function_eV": {"clean": 5.15, "with_it": 5.16}, "d_band_centre_of_the_bonded_atoms_when_clean_eV": -1.26, "largest_move_of_a_slab_atom_Å": 0.09, "wavenumbers_cm-1": "133i 30 47 52 144 153 187 271 349 405 409 438 613 1812 1882", "structure_Å": "Co1 0.00 0.00 0.93; C2 -2.14 0.55 1.76; O3 -2.52 0.26 2.82; N4 0.44 -0.16 2.50; O5 0.83 -0.32 3.58; Si(s) -0.10 0.07 -1.51; Co(s) -1.96 -0.99 -0.64; Co(s) 1.78 -1.01 -0.71; Co(s) -0.14 2.22 -0.64; Si(s) 1.81 1.19 0.03; Si(s) -0.10 -2.16 0.04; Si(s) -2.06 1.23 0.03"}}, "run_times": ["a search for a fragment's poses with the learned potential PET-MAD (113 atoms): 1,453 s on 16 vCPUs (AMD EPYC).", "a search for a step's saddles with the learned potential PET-MAD, 2 runs (113 atoms): 3,866 to 3,960 s each on 16 vCPUs (AMD EPYC, Intel Xeon).", "rev-vdW-DF2 search for a saddle and its ends in our DFT code, with the learned potential PET-MAD choosing the steps, 3 runs (113 atoms): 1,280 to 2,276 s each on 16 vCPUs (AMD EPYC, Intel Xeon).", "rev-vdW-DF2 relaxation of a slab in our DFT code (108 atoms): 32 s on 16 vCPUs (AMD EPYC).", "rev-vdW-DF2 single point on a slab in our DFT code, with a search for lower electronic states, 3 runs (108 to 113 atoms): 19 to 616 s each on 16 vCPUs (AMD EPYC).", "r²SCAN+rVV10 single point on a slab in our DFT code, with a search for lower electronic states, 2 runs (108 to 113 atoms): 115 to 247 s each on 16 vCPUs (AMD EPYC).", "optB88-vdW single point on a slab in our DFT code, with a search for lower electronic states, 2 runs (108 to 113 atoms): 45 to 84 s each on 16 vCPUs (AMD EPYC).", "RPBE single point on a slab in our DFT code, with a search for lower electronic states, 2 runs (108 to 113 atoms): 34 to 68 s each on 16 vCPUs (AMD EPYC).", "searches for saddles and their ends with a learned potential, and not DFT (113 atoms): 38 s on one shared H100.", "rev-vdW-DF2 force constants of an adsorbate by finite differences in our DFT code (113 atoms): 696 s on 16 vCPUs (AMD EPYC)."]}